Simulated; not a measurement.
{"formula": "LiCuMg2O4", "space_group": "C2/c", "property": "refractive index and optical absorption", "method": {"name": "r²SCAN by independent particles, moved to HSE06's gap, without excitons, local fields, phonons or spin–orbit coupling", "program": "dft"}, "notes": ["The onsets share the error of HSE06's gap. In our one test on a compound with trivalent Cu, Ag or Au, the mixed-valent AgO, HSE06's gap was a few tenths of an eV narrower than the measured one, though it often overstates other metals' gaps between d levels.", "Coordinates of k are in the reciprocal axes of the conventional cell.", "The remaining notes are on the crystal's structure and ground state.", "In our tests on oxides and fluorides of Cu or Ag that is beyond divalent, the gap in r²SCAN was typically 45 to 65% narrower than HSE06's, which may itself be too wide."], "caution": "Some of these results are doubtful; see the notes after them.", "structure": {"cell": {"a": 7.908, "b": 7.942, "c": 6.113, "beta": 129.43}, "sites": [["Li", "4a", 0, 0, 0], ["Cu", "4c", 0.25, 0.25, 0], ["Mg", "4b", 0, 0.5, 0], ["Mg", "4d", 0.25, 0.25, 0.5], ["O", "8f", 0.0487, 0.2501, 0.0667], ["O", "8f", 0.2321, 0.4831, 0.9593]], "relaxed_in": "r²SCAN", "starting_structure": "a calculated one from the Alexandria database"}, "values": {"refractive_index_at_long_wavelengths": 2.19, "electronic_permittivity": 4.81, "refractive_index_at_589_nm": 2.45, "refractive_index_at_589_nm_by_polarisation": {"at 56° from c": 1.97, "at 16° from a": 2.64, "along b": 2.68}, "birefringence_at_long_wavelengths": 0.562, "birefringence_at_589_nm": 0.711, "abbe_number": null, "onset_of_direct_absorption_at_1_per_μm_eV": 2.43, "onset_above_band_gap_eV": 0.44, "onset_of_direct_absorption_at_10_per_μm_eV": 2.97, "direct_absorption_at_589_nm_per_μm": 0.12, "efficiency_of_an_ideal_solar_cell_0.5_μm_thick_by_direct_absorption_percent": 13.9}, "ground_state": {"method": "r²SCAN", "program": "dft", "energy_above_hull_meV_per_atom": 65, "magnetic_order": "none"}, "notes_on_the_results": {"notes": ["The shift to HSE06's gap, of 1.35 eV, is probably set by d or f levels. It would then be false for the other transitions, and this spectrum far from the real one.", "Every transition is moved up by 1.35 eV, which makes the least direct gap 2.07 eV, as in HSE06. The band gap in HSE06 is 1.99 eV, and without phonons nothing is absorbed between the two.", "The transition across r²SCAN's least direct gap, at the zone-boundary point k = (0, 1, 0), is forbidden or nearly so: its Kane energy 2|p|²/m is under 0.01 eV. The first transition at that point whose mean Kane energy is 1 eV or more lies 1.94 eV higher.", "Direct absorption that is under 1 per μm, but can still matter in a thick piece, begins at the least direct gap of 2.07 eV.", "Some polarisation reaches 1 per μm at 2.21 eV, and at 2.62 eV all of them do, a spread of 0.41 eV. The first polarisation lies at 52° from c and the last along b, 90° apart.", "Up to 9 eV, the mean ε₂, smoothed by 0.1 eV, has peaks of 6.5 at 3.4 eV and 3.9 at 5.6 eV.", "Light of 589 nm lies above the direct gap, so the index there is the real part of a complex one, which we haven't tested and which can change fast with the wavelength. The mean index rises by 0.3036 from 656 to 486 nm, for an Abbe number of 4.8, which doesn't count, since the crystal absorbs at or near those wavelengths.", "Sunlight (AM1.5G) offers 14.7 mA/cm² above the band gap of 1.99 eV, of which a film 500 nm thick on a mirror, with no reflection at its front, absorbs 9.0 by direct transitions. With only the radiative loss of a perfect absorber with that gap, a film's efficiency would be 13.9%. That is as uncertain as the absorption near the edge.", "The shift exceeds the gap that it corrects, so the strength of the absorption near the edge is uncertain.", "If this gap lies between the filled and the empty d levels of Cu, HSE06 may overstate it, since in pyrite it sets such levels over 1 eV farther apart than GW does (Zhang and Jiang, 2021, Front. Chem. 9, 747972). The onsets would then be too high, and the index too low.", "In hindsight, the test on AgO probably shows no error of HSE06's."], "on_the_method": {"known_error": "In our test on pyrite, in which so large a shift was set by d levels, this method put the edge of absorption over 1 eV too high."}}, "run_times": {"this_property": ["HSE06 single point with band energies (16 atoms, 5×5×5 k-mesh, bands at 7 k-points): 20 s on 16 vCPUs (AMD EPYC).", "r²SCAN single point with independent-particle optics (16 atoms, 245 k-points, 104 bands, k·p interpolation between the k-points): 1.9 min on 4 vCPUs (Intel Xeon).", "r²SCAN single point with independent-particle optics (16 atoms, 245 k-points, 1 k-point for the optics, 20 empty bands): 45 s on 4 vCPUs (Intel Xeon).", "Together these used 16 vCPU-minutes."]}}